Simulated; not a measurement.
{"formula": "Ca3Al3SbSi2O14", "space_group": "P321", "property": "surface energy and band edges", "of": {"face": "(0 1 -1 1)", "terminations": ["O, with O at 0.88 Å, Ca at 0.97 Å and Al at 1.70 Å beneath it as cut", "O, with O at 0.17 Å, Al at 0.67 Å, O at 0.87 Å, Ca at 0.97 Å, O at 1.18 Å and Al at 1.70 Å beneath it as cut"]}, "method": {"name": "r²SCAN on a slab", "program": "dft"}, "notes": ["The cut isn't flat, but goes round some atoms.", "The cut breaks 16.1 Ca–O (2.38 to 2.85 Å), 4.4 Sb–O (1.97 Å) and 1.5 Al–O (1.77 Å) bonds per nm², for the two new faces together.", "The slab's two sides differ, so its energy and stress are their means, and any pair of numbers is in the order of the terminations.", "The slab is bare and stoichiometric. A learned potential (PET-OMat) chose its cut.", "The values leave out spin–orbit coupling.", "The remaining notes are on the crystal's structure and ground state.", "The gap in r²SCAN is typically 20 to 30% too narrow, by our tests."], "caution": "Some of these results are doubtful; see the notes after them.", "values": {"mean_surface_energy_J_per_m2": null, "ionisation_energy_eV": null, "electron_affinity_eV": null}, "structure": {"cell": {"a": 8.019, "c": 4.92}, "sites": [["Ca", "3e", 0.4254, 0, 0], ["Al", "3f", 0.7441, 0, 0.5], ["Sb", "1a", 0, 0, 0], ["Si", "2d", "1/3", "2/3", 0.4586], ["O", "2d", "1/3", "2/3", 0.7836], ["O", "6g", 0.0928, 0.227, 0.7608], ["O", "6g", 0.1562, 0.6849, 0.323]], "relaxed_in": "r²SCAN", "starting_structure": "a calculated one from the Materials Cloud three-dimensional crystals database, as copied in the data set Massive Atomic Diversity", "slab": {"atoms": 115, "thickness_A": 20.1, "surface_cell": {"a": 8.02, "b": 9.41, "gamma": 64.8}}}, "ground_state": {"method": "r²SCAN", "program": "dft", "energy_above_hull_meV_per_atom": 3, "magnetic_order": "none"}, "notes_on_the_results": {"notes": ["As cut, the slab has an electric field inside, from a polar cut or from charge that passes between its sides, and it wasn't relaxed. Another termination of this face needn't have one. Such a field tilts a slab's levels, and makes its energy depend on its thickness. So its figures are unreliable, and none is given as a value."], "on_the_method": {"known_error": "None applies, since it gives no value."}}, "run_times": {"this_property": ["The learned potential PET-OMat, first guess at the structure, which DFT may not use (23 atoms): 11 s on 4 vCPUs (Intel Xeon).", "The learned potential PET-OMat, screening and relaxations of candidate slabs, 5 runs (at most 128 atoms): from 95 s (1 face) to 9.8 min (13 faces) on 16 vCPUs, summing to 19 min.", "r²SCAN relaxation in a fixed cell (46 atoms, 8 k-points, cell with vacuum, 7 steps): 73 s on 4 vCPUs (Intel Xeon 6975P-C).", "r²SCAN relaxation in a fixed cell, 3 runs (cell with vacuum): from 50 s (69 atoms, 8 k-points, 7 steps) to 2.2 min (138 atoms, 4 k-points, 8 steps) on 16 vCPUs (AMD EPYC), summing to 4.6 min.", "r²SCAN single point, 10 runs: from 21 s (23 atoms, 72 k-points) to 4.9 min (23 atoms, 714 k-points) on 4 vCPUs, summing to 17 min.", "r²SCAN single point, 19 runs: from 38 s (69 atoms, 15 k-points, cell with vacuum) to 8.4 min (138 atoms, 36 k-points, cell with vacuum) on 16 vCPUs (AMD EPYC), summing to 72 min.", "r²SCAN single point with band energies, 2 runs (cell with vacuum): 1.9 min (69 atoms, 15 k-points, bands at 22 k-points) and 4.3 min (138 atoms, 9 k-points, bands at 14 k-points) on 16 vCPUs (AMD EPYC).", "r²SCAN single point with band energies, 2 runs (23 atoms, 36 k-points, bands at 1 k-point): 14 s each on 4 vCPUs (AMD EPYC).", "HSE06 single point with band energies (23 atoms, 36 k-points, bands at 3 k-points): 38 s on 16 vCPUs (Intel Xeon).", "HSE06 single point (46 atoms, 6 k-points, cell with vacuum): 10 min on 16 vCPUs (AMD EPYC).", "Together these used 31 vCPU-hours.", "These runs were for 8 cuts of its faces together."]}}